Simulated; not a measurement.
{"formula": "Ba2SmMoO6", "space_group": "P-1", "property": "lattice thermal conductivity", "of": {"temperature_K": 300}, "method": {"name": "the phonons' Boltzmann equation with three-phonon, four-phonon and isotope scattering but none by spins, and wave-like tunnelling between branches, on forces from r²SCAN+U", "program": "Our DFT code, phono3py 4.13 and FourPhonon 1.3, with our own scripts for the force constants", "known_error": "Our test against measurement left out runs that failed such a check."}, "notes": ["The crystal is taken as perfectly ordered, and any mixing of its elements on one kind of site, as in a solid solution, would usually lower the conductivity, and greatly if their masses differ widely.", "The forces are those of the antiferromagnetic state that was calculated, at 0 K. Heat that the spins carry is left out, and so is their scattering of phonons. That scattering would lower the lattice's part, above all where the spins are disordered. In our test at 300 K, MnF₂, MnO and MnTe, and NiO and Fe₂O₃ with a U, came out at 0.7 to 1.4 times their measured conductivities, but Cr₂O₃ at 3.4 times.", "An element's sites are numbered in the order in which the structure lists them.", "Wavevectors q are in the reciprocal axes of the conventional cell.", "Our tests of these vibrations against measurement had no crystal with a partly filled 4f shell in the core.", "The remaining notes are on the crystal's structure and ground state.", "Sm is calculated as trivalent, with its 4f electrons held in the core, so their moment and levels are left out. Its PAW file is pslibrary's, regenerated with an added f projector that was set by agreement with VASP.", "Sm's empty 4f level may really lie below the conduction band, and narrow the gap.", "The gap in r²SCAN+U may be too narrow, but a U on Mo or W can also open a gap in a crystal that is really a metal.", "r²SCAN+U can choose the wrong magnetic order, or give one to a crystal that really has none.", "A U can give moments to a compound with one d electron that really has none, as it does the metal SrVO₃, and VO₂, whose ions really pair.", "With a U, an order of the d orbitals can distort a crystal far more than it really does."], "caution": "Some of these results are doubtful; see the notes after them.", "structure": {"cell": {"a": 5.965, "b": 5.98, "c": 6.001, "alpha": 119.13, "beta": 119.23, "gamma": 91.11}, "sites": [["Ba", "2i", 0.2486, 0.7458, 0.4959], ["Sm", "1a", 0, 0, 0], ["Mo", "1e", 0.5, 0.5, 0], ["O", "2i", 0.2303, 0.698, 0.0009], ["O", "2i", 0.2744, 0.278, 0.5314], ["O", "2i", 0.3008, 0.2298, 0.9818]], "relaxed_in": "r²SCAN+U (U = 2.7 eV on Mo)", "starting_structure": "a calculated one from the Materials Project"}, "values": {"conductivity_W_per_m_K": null}, "ground_state": {"method": "r²SCAN+U", "program": "our DFT code", "energy_above_hull_meV_per_atom": 0, "magnetic_order_without_4f_moments": "antiferromagnetic"}, "notes_on_the_results": {"notes": ["Those differ slightly, which adds to the error of any difference between the runs, and can by itself fail a check.", "The conductivity isn't settled, since the fitted force constants miss the cubic forces by 33.9%, where the limit is 25%. That is a failure of the fit, which in a magnet or a metal can come of the electrons changing their state as the atoms move.", "The solution itself came to 1.77 W/(m K), as a mean over directions. That and the figures below may be far off, and count as no values. The force constants were fitted to the forces in 68 randomly displaced supercells, with Born charges found by perturbation theory in our DFT code with PBEsol+U, on the crystal as relaxed in that, with a U of 4.38 eV on Mo.", "By direction, the solution came to 1.79 W/(m K) along a, 1.80 along b and 1.86 along c, and its principal values are 1.69, 1.74 and 1.89. The lowest lies 21° from the normal to b and c.", "The heat capacity is 2.28 MJ/(m³ K). In displacements as large as classical thermal motion's, the cubic forces are 18% of the harmonic ones. The strongest bonds set that figure, which says little of a loosely held atom. Over all the modes, most of which carry little heat, the phonons' widths are on average 5.9% of their frequencies. Four-phonon collisions make 18% of the scattering of those that carry the heat.", "Half of the heat is carried by phonons below 110 cm⁻¹, and nine tenths below 309, in a spectrum that reaches 787. Half is carried by free paths of over 2.3 nm, in modes that hold 6.2% of the heat capacity. Half is carried by phonons that are faster than 2.2 km/s, and half by those that live longer than 1.3 ps. These medians follow whichever modes still carry the heat, so more scattering can raise them.", "By frequency, in steps of 50 cm⁻¹ from zero, the shares of the heat are 27, 21, 26, 10, 4, 1, 4 and 2%, with 5% above 400. By branch, counted from the lowest at each wavevector, the first 6 carry 13, 19, 11, 2, 2 and 2%, and the other 24 together 52%.", "These are the 8 modes with the largest shares of the heat on this mesh of 1,089 wavevectors, each with its number of equivalent wavevectors, its frequency, speed and lifetime, and their joint share: branch 3 at q = (1/11, 0, −1/9), ×2, 39 cm⁻¹, 5.4 km/s, 7.6 ps, 1.7%; branch 3 at q = (1/11, 0, 0), ×2, 32 cm⁻¹, 5.2 km/s, 8.9 ps, 1.6%; branch 2 at q = (1/11, −1/11, 0), ×2, 21 cm⁻¹, 3.1 km/s, 19 ps, 1.2%; branch 3 at q = (0, 1/11, −1/9), ×2, 41 cm⁻¹, 5.4 km/s, 5.5 ps, 1.2%; branch 2 at q = (0, 1/11, 0), ×2, 19 cm⁻¹, 3.7 km/s, 13 ps, 1.2%; branch 2 at q = (1/11, 0, −1/9), ×2, 26 cm⁻¹, 3.7 km/s, 9.9 ps, 1.0%; branch 1 at q = (1/11, −1/11, 0), ×2, 17 cm⁻¹, 2.5 km/s, 20 ps, 0.8%; branch 2 at q = (1/11, 1/11, −1/9), ×2, 20 cm⁻¹, 2.7 km/s, 15 ps, 0.8%. The modes nearest Γ also stand for the longer waves that the mesh misses, so their shares, and those of the lowest frequencies, depend on the mesh. The four-phonon rates are sampled at random, so the lifetime and share of a mode that is scattered mostly that way can be far off.", "It would be 18% higher without four-phonon scattering, the same with one isotope of each element, and 2% lower by relaxation times, which treat every collision as resisting the flow. Tunnelling between modes gives 28% of it, or 0.50 W/(m K), which is left out of the shares of the heat above. Our own correction for the longest sound waves, which phono3py's mesh samples poorly, gives 5% of the conductivity. In grains of 100 nm, whose walls scatter every phonon, it is 1.68 W/(m K), or 95% as much. That includes 0.50 W/(m K) of tunnelling, which was calculated again with the walls' scattering added to the modes' widths. Of the heat in those grains, tunnelling aside, half is carried below 115 cm⁻¹ and nine tenths below 318, and the lowest three branches carry 38%. With tunnelling, the conductivity within such a grain is 1.69 W/(m K) along a, 1.70 along b and 1.75 along c. Tunnelling isn't calculated again for the mean values without four-phonon scattering and with one isotope of each element, but is held at 0.50 W/(m K).", "By the fitted force constants, the lowest optical mode at Γ is 50 cm⁻¹, with 94% of its kinetic energy on O (46% on O2 and 44% on O3); and the lowest mode of the waves that double the cell, at q = (0, 1/2, 0), is 47 cm⁻¹, with 52% of its kinetic energy on Ba, 28% on O (17% on O3) and 20% on Sm. A mode can be low because its atoms are heavy, so these shares needn't show which atom is held most loosely.", "At 300 K its phonons are strongly damped. Heat then also shifts their frequencies, which is left out, and can change the value by a third or more. The 4f levels of Sm, which scatter phonons and hold heat in a real crystal, are left out.", "A separate calculation of its harmonic spectrum, by frozen waves, found no imaginary mode at its own wavevectors.", "The remaining notes are on the crystal's structure and ground state.", "The crystal's relaxation began in space group I4/m with 10 atoms in the primitive cell, and didn't keep that symmetry."]}, "run_times": {"this_property": ["Drawing of randomly displaced supercells: 2 s on 4 vCPUs (AMD EPYC).", "Our DFT code, r²SCAN+U single point, 71 runs (spin-polarised): from 27 s (60 atoms, 6 k-points) to 9.5 min (100 atoms, 6 k-points) on 16 vCPUs, summing to 3.4 h.", "Our DFT code, r²SCAN+U single point, with its SCF unconverged (100 atoms, 4 k-points, spin-polarised): 11 min on 16 vCPUs (Intel Xeon).", "Our DFT code, r²SCAN+U single point, 2 runs (100 atoms, 4 k-points, spin-polarised): 21 to 25 min each on 32 vCPUs (Intel Xeon).", "Our DFT code, r²SCAN+U single point (100 atoms, 4 k-points, spin-polarised): 8.5 min on 16 vCPUs (Intel Xeon).", "Our DFT code, PBEsol+U single point, 4 runs (20 atoms, spin-polarised): from 27 s (24 k-points, light settings) to 97 s (36 k-points) on 4 vCPUs, summing to 3.6 min.", "Our DFT code, PBEsol+U single point, 2 runs (20 atoms, spin-polarised): 84 s (140 k-points) and 1.8 min (192 k-points) on 16 vCPUs (Intel Xeon).", "Our DFT code, PBEsol+U search for the lowest filling of the orbitals, 2 runs (20 atoms, 8 k-points, spin-polarised, light settings): 27 s to 2.5 min each on 4 vCPUs (Intel Xeon).", "Our DFT code, PBEsol+U relaxation (20 atoms, 64 k-points, spin-polarised, 27 steps): 16 min on 16 vCPUs (Intel Xeon).", "Our DFT code, PBEsol+U single point with band energies, 2 runs (20 atoms, 140 k-points, spin-polarised): 28 s (bands at 36 k-points) and 3.3 min (bands at 243 k-points) on 16 vCPUs.", "Our DFT code, PBEsol+U DFPT permittivity and Born charges with their ground state (20 atoms, 72 k-points, 144-point k-mesh for the field's response in a reduced basis, spin-polarised): 10 min on 16 vCPUs (Intel Xeon).", "phono3py and FourPhonon, phonon Boltzmann transport with three-phonon scattering and randomly sampled four-phonon processes, after a fit of force constants to given forces (10 atoms, 1,089 three-phonon q-points): 14 min on 16 vCPUs (AMD EPYC).", "Together these used 96 vCPU-hours."]}}